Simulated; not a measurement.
{"formula": "Rb2CO3", "space_group": "P2_1/c", "property": "large polarons", "method": {"name": "r²SCAN, by Fröhlich's model and Feynman's solution of it, from the band masses, the Born charges and the vibrations at Γ", "program": "dft", "known_error": "In our tests on six simple semiconductors and halides, the electrons' coupling lay within 20% of the value that follows from measurements in five (listed by Devreese, arXiv:cond-mat/0004497) and was half of it in CuCl (whose measured phonon we took from memory), and holes, edges of d or f bands and compounds of Pb, Bi or Po weren't tested."}, "notes": ["Masses are in electron masses, at the polar phonons' energy from each band edge, and α is the Fröhlich coupling. The model leaves out short-range forces, which can trap a carrier whatever its α.", "The remaining notes are on the crystal's structure and ground state.", "The gap in r²SCAN is typically 20 to 30% too narrow, by our tests."], "values": {"electron_frohlich_coupling": 4.41, "electron_polaron_binding_meV": 156, "electron_polaron_mass_m_e": 1.7, "hole_frohlich_coupling": null, "hole_polaron_binding_meV": null, "hole_polaron_mass_m_e": null, "mean_longitudinal_polar_phonon_meV": 33}, "structure": {"cell": {"a": 5.866, "b": 10.044, "c": 7.399, "beta": 98.32}, "sites": [["Rb", "4e", 0.2371, 0.2258, 0.474], ["Rb", "4e", 0.2596, 0.5824, 0.3102], ["C", "4e", 0.2521, 0.5823, 0.7401], ["O", "4e", 0.089, 0.6332, 0.8177], ["O", "4e", 0.2379, 0.0397, 0.1826], ["O", "4e", 0.4301, 0.6528, 0.7164]], "relaxed_in": "r²SCAN", "starting_structure": "a measured one from the Crystallography Open Database"}, "ground_state": {"method": "r²SCAN", "program": "dft", "energy_above_hull_meV_per_atom": 0, "magnetic_order": "none"}, "notes_on_the_results": {"notes": ["ε∞ is 2.34 and ε₀ is 6.39, and 1/ε∞ − 1/ε₀, as a mean over directions, is 0.271. The longitudinal polar modes that screen most lie between 26 and 180 meV. One mean stands for them only roughly.", "Electrons, at Γ: the conductivity mass is 0.57, and α uses ⟨√m⟩² = 0.57. Summed over the polar modes, α is 4.41, and with a mean phonon of 33 meV the length √(ħ/2mω) is 14.2 Å. The polaron is bound by 156 meV, and its mass is 1.7.", "Holes, at Γ: their bands are flat in some direction, so they have no mass, and the model doesn't apply."]}, "run_times": {"this_property": ["r²SCAN DFPT Γ-point phonons, permittivity and Born charges with their ground state (24 atoms, 24 k-points, further k-points of its own for the field's response): 47 s on 16 vCPUs (AMD EPYC).", "r²SCAN single point with band energies, 3 runs (24 atoms, 24 k-points): from 7 s (bands at 20 k-points) to 12 s (bands at 105 k-points) on 16 vCPUs (AMD EPYC), summing to 27 s.", "Together these used 20 vCPU-minutes."]}}